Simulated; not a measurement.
{"formula": "Ba2Mg4ZnGa3", "space_group": "P-4m2", "property": "Bader charges", "method": {"name": "r²SCAN, with Bader's analysis of the density", "program": "our DFT code", "known_error": "In our tests on over 100 crystals, our DFT code's and VASP's mean charges of an element differed by 0.01 e in the median, and by about 0.3 e at most, in perchlorates, where our DFT code's match a calculation with all the electrons."}, "notes": ["Sites are numbered by element in the order of the structure's list, and are given only where an element's atoms differ by 0.05 e or more.", "A Bader charge is not an oxidation state: in a salt it's usually smaller, and in an alloy it also counts how the atoms share the space.", "Our own script averages the atoms' charges, and gives any maximum of the density on a bond between two like atoms of a non-metal or metalloid to those atoms.", "Electrons between the atoms, as in an electride, count as an atom's unless the density has a maximum there."], "values": {"mean_charges_e": {"Ba": 1.18, "Mg": 1.3, "Zn": -1.2, "Ga": -2.12}, "charges_of_unlike_sites_e": {"Ga1": -1.63, "Ga2": -2.36}, "mean_basin_volumes_Å3": {"Ba": 29.6, "Mg": 9.8, "Zn": 32.6, "Ga": 43.6}}, "structure": {"cell": {"a": 4.809, "c": 11.322}, "sites": [["Ba", "2g", 0, 0.5, 0.2542], ["Mg", "1a", 0, 0, 0], ["Mg", "1b", 0.5, 0.5, 0], ["Mg", "2g", 0, 0.5, 0.6211], ["Zn", "1c", 0.5, 0.5, 0.5], ["Ga", "1d", 0, 0, 0.5], ["Ga", "2g", 0, 0.5, 0.8667]], "relaxed_in": "r²SCAN", "starting_structure": "a calculated one from the Alexandria database"}, "ground_state": {"method": "r²SCAN", "program": "our DFT code", "energy_above_hull_meV_per_atom": 74, "magnetic_order": "none"}, "run_times": {"this_property": ["Our DFT code, r²SCAN single point with Bader charges (10 atoms, 300 k-points): 44 s on 4 vCPUs (AMD EPYC)."]}}